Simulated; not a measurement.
{"title": "Selective deposition: a molecule's loss from a full layer of EtI [iodoethane] on bare TiN(100), by heat", "notation": "A star marks what is bound to the surface. Where an atom or a bond is called the face's, it may be the layer's.", "scope": "Only a few sorts of loss were searched, and “the by-product” is whatever leaves the layer. The molecule's going back as it came isn't among them. No other isomer of what leaves was searched.", "series": [{"series": "Selective deposition: a molecule's loss from a layer of EtI [iodoethane] on each surface, by heat", "what_changes": "the surface"}, {"series": "Selective deposition: a molecule's loss from a layer of each inhibitor on bare TiN(100), by heat", "what_changes": "the inhibitor"}], "method": {"slab": "The slab was cut from the bulk crystal, with 4 atomic layers. The lowest 2 are held at the bulk's places. Its pattern was then repeated in a wider cell. It carries a layer of C₂H₅ and I from EtI, held by C–Ti bonds (EtI → C₂H₅* + I*), with 3 in the cell, or 1.7 per nm². Learned potentials proposed that packing, and it's full by our own criterion. For each sort of loss up to three molecules were tried, from the half that the potential finds better held (or the nearest pairs, for a disulfide), and the easiest is given. A weaker one may go sooner, and the last ones later. For this record DFT relaxed all but the 80 held atoms of the slab's 184 (Ti₈₀C₆H₁₅N₈₀I₃), in a periodic cell of 13.36 by 13.36 Å at 90° (1.78 nm²) that is 25 Å high.", "dft": "Plane-wave PAW DFT, with a cutoff of 510 eV (around which the plane waves fade out), a 2×2 mesh of k-points shifted from Γ by 0.5 and 0.5 of a step, Gaussian smearing of 0.2 eV and a dipole correction. Each gas is one molecule in a box, at the same cutoff. Structures were converged on r²SCAN+rVV10's own forces, to 0.03 eV/Å unless a doubt says otherwise, by our optimiser, in which a learned potential only chooses the next point. Each energy is then a single point with a search for lower electronic states, magnetic ones included. The values in optB88-vdW, rev-vdW-DF2 and RPBE are such single points on r²SCAN+rVV10's structures, and not those methods' own minima or saddles. RPBE has no dispersion term, so can put a state that dispersion binds, as it does a large adsorbed molecule, far too high.", "search_for_reactions": "The sorts of reaction were chosen by rule, from the molecule's groups and the face's sites. Each was searched with the potential PET-MAD (PET-MAD-S 1.6, learned from r²SCAN without spin), with D3(BJ) added, from many conformers at a few sites of each kind, by climbing from half-made bonds and by driving them. DFT followed the likeliest paths of the likeliest sorts, going by their tops and by how firmly their products are held. A product is its own path's, and a lower one may lie at another site. A saddle has a negative curvature in DFT, and was followed down on both sides. No barrier was searched for between the layer and a path's own start. A lower path, or another reaction altogether, may exist.", "warnings": "The optimiser's points go through the program's interface for dynamics, which can warn of a trajectory's energy whenever the search jumps to an unrelated structure. A real change of electronic state at a given structure shows against its single point, and is then listed as a doubt.", "states": "All of these are r²SCAN+rVV10's, unless a key names another method. An atom's number is its place in the cell, and a bonded neighbour is any atom within about 1.3 times the sum of the covalent radii, which at a saddle can be a mere contact. Energies count from the surface before the step, with any arriving gas far away. An imaginary wavenumber is from DFT's curvature along a direction that the optimiser's model gave, so its size is a lower limit. Where a molecule has no bound empty level, its LUMO is a state of its box. The dipole is the whole cell's, and is positive where its positive end is on top. Lists of vibrations hold the other atoms still, and so can give a smaller imaginary one. Positions are those of the molecule and the atoms that hold it, with the vacuum along +z."}, "known_errors": ["This method's transition states missed our check against measurements: r²SCAN+rVV10 put 18 of 19, mostly of small molecules on silicon and metals, lower against the gas than experiments do, and was off by 0.38 eV on average (76% of their mean size, or 3.7 decades in a rate at 250 °C), and rev-vdW-DF2 by 0.30 eV (59%). A second check judged r²SCAN+rVV10's mean errors by pass marks that we fixed beforehand. Its measurements are mostly of small molecules, and its desorptions mostly of weakly bound ones, near 200 K. The 55 free-energy barriers to desorption from metals were 22% off, mostly too high, which passes, but is no better than guessing one value for all (rev-vdW-DF2 was 30% off, mostly too low, and misses). Without Au and Ag r²SCAN+rVV10's error is 32%, which would miss. The 31 on bare oxides and graphite were 18% off, which passes (rev-vdW-DF2 was 29% off, and misses). The 20 prefactors of desorption were 1.5 decades off, mostly too high, which only just passes, but is no better than guessing one value for all. The 16 free-energy barriers to a first reaction on metals were 26% off, mostly too low, which misses (rev-vdW-DF2 was 26% off, mostly too low, and misses). The 14 free-energy barriers to a layer's decomposition on metals were 51% off, mostly too high, which misses, and is no better than guessing one value for all (rev-vdW-DF2 was 50% off, and misses). The worst was four times too high, in a perfect layer that left its fragments no free site, and 3 more layers gave no value. The 10 chances that a precursor reacts at a collision were 4.2 decades off, too high in 8, which misses, and is no better than guessing one value for all (rev-vdW-DF2 was 4.0 decades off, too high in 8, and misses). About half of those references are our estimates from the dose that saturates a face, whereas the calculation is for its best site. The 12 chances that H₂ or CH₄ reacts at a collision with a metal were 1.6 decades off, too high in 12, which passes (rev-vdW-DF2 was 1.0 decades off, too high in 10, and passes). The 43 full layers' densities were 27% off, which misses. On metals the outcome was right for 42 of 43 molecules that react on heating, and 18 of 27 that leave whole, which misses. Another 5 of its slowest cases hadn't ended. No rate was checked for a precursor of Mo, Ru or Hf, on a native oxide, or for any precursor on a layer.", "Outside the rates, energies are electronic ones, extrapolated to no smearing, with no zero-point, thermal or entropy terms and no spin–orbit coupling. They hold for this slab and coverage, and the slab's size wasn't varied for this case.", "The layer is one small, perfect patch, and its neighbours' rearranging adds noise to every energy. A molecule beside a gap, a step or an earlier loss may go much sooner. One that has made further bonds to the face or to its neighbours, which this layer leaves out, may go much later.", "These are calculated steps on ideal slabs, and no forecast of whether or where a film grows, even where the methods agree. A rule that we built on such steps called 22 of 50 published cases of selective deposition rightly (44%), where always saying “no selectivity” gets 25."], "doubts": ["Some of these results are doubtful; see the notes after them."], "reactions": [{"sort": "loss of a β hydrogen", "equation": "C₂H₅* → C₂H₄ + H*", "reacting_bonds": {"where_the_path's_search_began": "with that hydrogen brought to a Ti atom bonded to five N, for the first molecule that was tried", "bonds_to_break": ["C161–H164"], "pairs_that_the_search_drew_together": ["H164–Ti128"], "bonds_free_to_break_or_stay": ["C162–Ti140"]}, "outcome": "One saddle was found on the path.", "values": [{"quantity": "energy of the highest saddle, from the surface before it", "eV": {"r²SCAN+rVV10": 1.34, "optB88-vdW": 1.2, "rev-vdW-DF2": 1.21, "RPBE": 1.31}, "agreement": "The slab's 3 methods with dispersion agree on the sign, and span 0.14 eV, or 10% of r²SCAN+rVV10's value. RPBE, without dispersion, has the same sign as r²SCAN+rVV10."}, {"quantity": "reaction energy with all the products on the surface, from the surface before it", "eV": {"r²SCAN+rVV10": 0.96, "optB88-vdW": 0.84, "rev-vdW-DF2": 0.87, "RPBE": 1.02}, "agreement": "The slab's 3 methods with dispersion agree on the sign, and span 0.12 eV, or 12% of r²SCAN+rVV10's value. RPBE, without dispersion, has the same sign as r²SCAN+rVV10."}, {"quantity": "reaction energy with the by-product in the gas, from the surface before it", "eV": {"r²SCAN+rVV10": 1.78, "optB88-vdW": 1.63, "rev-vdW-DF2": 1.58, "RPBE": 1.01}, "agreement": "The slab's 3 methods with dispersion agree on the sign, and span 0.20 eV, or 11% of r²SCAN+rVV10's value. RPBE, without dispersion, has the same sign as r²SCAN+rVV10."}, {"quantity": "desorption energy of the by-product, which includes the surface's relaxation afterwards, with no barrier searched for", "eV": {"r²SCAN+rVV10": 0.81, "optB88-vdW": 0.79, "rev-vdW-DF2": 0.71, "RPBE": -0.01}, "agreement": "The slab's 3 methods with dispersion agree on the sign, and span 0.10 eV, or 12% of r²SCAN+rVV10's value."}], "states": [{"state": "the path's start", "is": "a minimum", "energy_eV": 0.0, "lengths_Å": {"C161–H164": 1.11, "H164–Ti128": 2.42, "C162–Ti140": 2.14}}, {"state": "the saddle", "is": "a saddle", "energy_eV": 1.34, "lengths_Å": {"C161–H164": 1.87, "H164–Ti128": 1.79, "C162–Ti140": 2.47}, "imaginary_wavenumber_per_cm": 485, "bonded_neighbours_Å": {"Ti128": "H164 1.79, N159 2.10, N147 2.12, N146 2.13, N158 2.14, N108 2.15", "Ti140": "N120 2.10, N142 2.11, N158 2.12, N146 2.13, N145 2.13, C162 2.47", "C161": "H165 1.08, H163 1.08, C162 1.37", "C162": "H166 1.08, H167 1.09, C161 1.37, Ti140 2.47", "H164": "Ti128 1.79"}, "bader_charges_e": {"Ti128": 1.9, "Ti140": 1.91, "C161": 0.0, "C162": -0.23, "H164": -0.4}, "work_function_eV": 4.77, "dipole_e_Å": -2.24}, {"state": "the path's end", "is": "a minimum", "energy_eV": 0.96, "lengths_Å": {"C161–H164": 3.01, "H164–Ti128": 1.74, "C162–Ti140": 2.71}, "bonded_neighbours_Å": {"Ti128": "H164 1.74, N159 2.12, N146 2.12, N147 2.12, N158 2.13, N108 2.20", "Ti140": "N120 2.09, N142 2.09, N145 2.13, N158 2.13, N146 2.14", "C161": "H165 1.08, H163 1.09, C162 1.34", "C162": "H167 1.08, H166 1.09, C161 1.34", "H164": "Ti128 1.74"}, "bader_charges_e": {"Ti128": 1.91, "Ti140": 1.88, "C161": -0.11, "C162": -0.11, "H164": -0.49}, "work_function_eV": 4.82, "dipole_e_Å": -2.28}, {"state": "the surface after the step", "is": "a minimum", "lengths_Å": {"H164–Ti128": 1.74}, "bonded_neighbours_Å": {"Ti128": "H164 1.74, N158 2.12, N146 2.12, N159 2.12, N147 2.14, N108 2.21", "Ti140": "N120 1.99, N142 2.09, N158 2.11, N145 2.11, N146 2.12", "H164": "Ti128 1.74"}, "bader_charges_e": {"Ti128": 1.91, "Ti140": 1.88, "H164": -0.48}, "work_function_eV": 4.94, "dipole_e_Å": -2.4}, {"state": "the leaving gas", "is": "a molecule of C₂H₄", "bonded_neighbours_Å": {"C161": "H165 1.08, H163 1.08, C162 1.32", "C162": "H166 1.08, H167 1.08, C161 1.32"}, "bader_charges_e": {"C161": -0.03, "C162": -0.03}, "homo_lumo_gap_eV": {"r²SCAN+rVV10": 6.24}}], "vibrations_at_its_top": {"method": "r²SCAN+rVV10, harmonic, with imaginary wavenumbers written as negative", "moving_atoms": "C2H5", "zero_point_energy_less_the_reactants_eV": -0.14, "wavenumbers_per_cm": [3231, 3172, 3138, 3068, 1592, 1487, 1452, 1272, 1243, 995, 966, 849, 789, 657, 370, 329, 288, 150, 120, 103, -473]}, "positions_Å": {"the saddle": "N108 0.00 6.68 10.24; N120 -2.66 5.34 10.26; Ti128 0.00 6.69 12.39; Ti140 -2.67 5.35 12.36; N142 -4.67 6.01 12.32; N145 -3.34 3.33 12.37; N146 -0.66 4.66 12.34; N147 2.01 6.01 12.37; N158 -2.02 7.36 12.34; N159 0.66 8.68 12.32; C161 -1.59 6.04 15.31; C162 -2.61 5.28 14.83; H163 -1.73 7.10 15.50; H164 -0.24 6.63 14.15; H165 -0.73 5.59 15.78; H166 -2.56 4.20 14.92; H167 -3.61 5.71 14.73", "the surface after the step": "N108 0.00 6.68 10.23; N120 -2.67 5.34 10.25; Ti128 -0.02 6.67 12.45; Ti140 -2.68 5.34 12.24; N142 -4.66 6.01 12.33; N145 -3.34 3.34 12.38; N146 -0.67 4.66 12.35; N147 2.01 6.01 12.37; N158 -2.02 7.35 12.35; N159 0.66 8.68 12.32; H164 -0.09 6.70 14.18"}}], "rates": {"about": "Rates are by transition-state theory, from each named method's energies on r²SCAN+rVV10's structures, with a value for each temperature. The spread is the range of the methods' logarithms. rev-vdW-DF2 and optB88-vdW are close kin, so their agreement shows little. Gases are ideal, with their translation, rigid rotation, symmetry number and spin. Calculated vibrations are r²SCAN+rVV10's harmonic ones, of the whole molecule and of the surface's light atoms that it engages. A small imaginary one counts as real, and any under 50 cm⁻¹ is raised to that. Every site is taken to cover 0.2 nm², to match the calculated one, to ignore its neighbours and to trap each molecule that strikes it while it's empty. Desorption follows from that by detailed balance. “At once” marks a constant over kT/h, about 10¹³ s⁻¹, where this theory fails and no spread is given. A reaction's rate is how fast an unreacted site is converted for good, if that were its only reaction. A layer's group that leaves as a molecule counts as lost only once it's in the gas. Tunnelling, other conformers and a weakly bound molecule's free gliding are left out, so the spread isn't the whole error. These are single steps on an ideal face, and not rates of growth.", "celsius": [150, 250, 350, 450], "reactions": [{"equation": "C₂H₅* → C₂H₄ + H*", "vibrations": "calculated", "over_its_transition_state": {"log10_prefactor_per_second_at_250_C": 13.2, "arrhenius_activation_energy_eV_at_250_C": {"r²SCAN+rVV10": 1.24, "rev-vdW-DF2": 1.11, "optB88-vdW": 1.1}, "log10_rate_constant_per_second": {"r²SCAN+rVV10": [-1.6, 1.2, 3.2, 4.6], "rev-vdW-DF2": [0.0, 2.5, 4.3, 5.5], "optB88-vdW": [0.1, 2.6, 4.3, 5.5], "spread": [1.7, 1.4, 1.1, 0.9]}}, "log10_reverse_rate_constant_per_second": {"r²SCAN+rVV10": [8.1, 8.9, 9.5, 9.9], "rev-vdW-DF2": [8.6, 9.3, 9.8, 10.1], "optB88-vdW": [8.3, 9.1, 9.6, 10.0], "spread": [0.5, 0.4, 0.3, 0.2]}, "desorption_of_its_by_product": {"log10_prefactor_per_second_at_250_C": 15.7, "arrhenius_activation_energy_eV_at_250_C": {"r²SCAN+rVV10": 0.7, "rev-vdW-DF2": 0.6, "optB88-vdW": 0.68}, "log10_rate_constant_per_second": {"r²SCAN+rVV10": [7.3, 8.9, 10.0, 10.8], "rev-vdW-DF2": [8.5, 9.9, 10.8, 11.5], "optB88-vdW": [7.6, 9.2, 10.2, 11.0], "spread": [1.2, 1.0, 0.8, 0.7]}}, "log10_rate_per_site_per_second": {"r²SCAN+rVV10": [-2.4, 1.0, 3.1, 4.5], "rev-vdW-DF2": [-0.3, 2.5, 4.2, 5.5], "optB88-vdW": [-0.7, 2.3, 4.2, 5.5], "spread": [2.1, 1.5, 1.1, 1.0]}}]}, "notes_on_the_results": {"doubts": ["The layer is crowded, in that its weakest molecule gains 0.3 eV less than a lone one in r²SCAN+rVV10. Any one molecule's loss can relieve that, so a fast loss may only thin the layer."]}, "run_times": ["r²SCAN+rVV10 relaxation, with the learned potential PET-MAD choosing the steps, 3 runs (178 to 184 atoms): 224 to 260 s each on 16 vCPUs (AMD EPYC, Intel Xeon).", "r²SCAN+rVV10 single point, with a search for lower electronic states, 6 runs (178 to 184 atoms): 1,051 to 2,738 s each on 16 vCPUs (AMD EPYC, Intel Xeon).", "search for the step's paths with the learned potential PET-MAD and D3(BJ) (184 atoms): 1,932 s on 32 vCPUs (Intel Xeon).", "r²SCAN+rVV10 search for saddles and their ends in the DFT code, with the learned potential PET-MAD choosing the steps (184 atoms): 3,625 s on 16 vCPUs (AMD EPYC).", "r²SCAN+rVV10 relaxation of a molecule in the DFT code, with the learned potential PET-MAD choosing the steps (6 atoms): 30 s on 8 vCPUs (Intel Xeon).", "r²SCAN+rVV10 single point of a molecule in the DFT code, with a search for lower electronic states (6 atoms): 49 s on 8 vCPUs (Intel Xeon).", "rev-vdW-DF2 single point of a molecule in the DFT code, with a search for lower electronic states (6 atoms): 14 s on 8 vCPUs (AMD EPYC).", "optB88-vdW single point of a molecule in the DFT code, with a search for lower electronic states (6 atoms): 14 s on 8 vCPUs (AMD EPYC).", "RPBE single point of a molecule in the DFT code, with a search for lower electronic states (6 atoms): 8 s on 8 vCPUs (AMD EPYC).", "rev-vdW-DF2 single point, with a search for lower electronic states (184 atoms): 968 s on 16 vCPUs (Intel Xeon).", "optB88-vdW single point, with a search for lower electronic states (184 atoms): 426 s on 16 vCPUs (Intel Xeon).", "RPBE single point, with a search for lower electronic states (184 atoms): 358 s on 16 vCPUs (AMD EPYC).", "rev-vdW-DF2 single points on 3 structures in the DFT code, with a search for lower electronic states (184 atoms): 3,134 s on 16 vCPUs (Intel Xeon).", "optB88-vdW single points on 3 structures in the DFT code, with a search for lower electronic states (184 atoms): 1,434 s on 16 vCPUs (AMD EPYC).", "RPBE single points on 3 structures in the DFT code, with a search for lower electronic states (184 atoms): 1,008 s on 16 vCPUs (AMD EPYC).", "r²SCAN+rVV10 force constants by finite differences in the DFT code, 4 runs (178 to 184 atoms): 355 to 2,255 s each on 16 vCPUs (AMD EPYC).", "r²SCAN+rVV10 force constants by finite differences in the DFT code (6 atoms): 110 s on 8 vCPUs (AMD EPYC)."]}